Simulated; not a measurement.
{"title": "Infrared bands before and after a step. H₂O(g) → OH* + H*, at the two atoms of one dimer (bare Si and bare Ge) on otherwise H-covered Si(001)-2×1", "sort": "dissociative adsorption", "process": "epitaxy on Si from the vapour, or its doping, pretreatment or contamination", "equation": "H₂O(g) → OH* + H*", "surface": "H-covered Si(001)-2×1: rows of dimers, eight to a cell. Each dangling bond bears H, except at the reacting site. The site is the two atoms of one dimer (Si and Ge), which are bare. What it costs to uncover a site isn't counted. In the equation, * marks a group on the surface.", "molecules": ["water"], "series": [{"series": "dissociative adsorption, as the reaction changes (crystal: Si; face: (001)-2×1; cover of the other sites: H; at the two atoms of one dimer (bare Si and bare Ge))", "what_changes": "the reaction", "here": "H₂O(g) → OH* + H*"}, {"series": "dissociative adsorption, as the site's atoms change (reaction: H₂O(g) → OH* + H*; crystal: Si; face: (001)-2×1; cover of the other sites: H; site: the two atoms of one dimer)", "what_changes": "the site's atoms", "here": "at the two atoms of one dimer (bare Si and bare Ge)"}, {"series": "dissociative adsorption, as the cover of the other sites changes (reaction: H₂O(g) → OH* + H*; crystal: Si; face: (001)-2×1; at the two atoms of one dimer (bare Si and bare Ge))", "what_changes": "the cover of the other sites", "here": "H"}], "method": {"structures": "The slab has 7 atomic layers, and was built at the bulk's r²SCAN+rVV10 lattice constants. Its lowest two layers are held, as is the underside's ending of H. The top's reconstruction and cover were chosen, and weren't tested against others. A learned potential (or in a few steps a rule) proposed the step's product, and r²SCAN+rVV10 in our DFT code relaxed it and the surface before the step. Lower forms may exist. The periodic cell is 15.37 by 15.37 Å at 90°, with about 10 Å of vacuum along z. For this record each method relaxed all but the 64 held atoms again, in that same cell, by our quasi-Newton optimiser on VASP's forces, to 0.015 eV/Å unless a doubt says otherwise.", "dft": "Plane-wave PAW DFT in VASP 6.6.1, with a cutoff of 520 eV, the single k-point (0.25, 0.25), Gaussian smearing of 0.02 eV, a dipole correction, and no spin unless a note says so. A value is r²SCAN+rVV10's unless it names another method.", "vibrations": "Each method's force constants are from central differences of its forces, at ±0.03 Å, or ±0.015 Å for an H on C, N, O, F or another H. Only the atoms whose positions are listed move: the added and the reacting groups, some other groups whose bond to H the step stretches, shortens or turns, and some of the atoms that hold them. The others are held in place, and atoms that a translation of the slab relates share their constants.", "bands": "A band gathers nearby modes with one assignment, and gives their summed intensity and their mean wavenumber, weighted by the intensities of r²SCAN+rVV10's modes. Another method's modes, and those with every moving H replaced by D, are matched by overlap, and left out where that is poor. Modes under 300 cm⁻¹ aren't given, nor the slab's own, nor most that are dark because like groups move out of phase. A band's coupling is the kinetic energy that the held neighbours would have as free masses, as a share of its own. It's stated from 4%, where the band is less sure, and the band is left out from 8%, or from 30% for a ligand's own motion. Some that are given still lie among the slab's own phonons, and would mix with them.", "assignments": "Our code makes the assignments, by each bond's share of the potential energy and the bends' kinetic energies. Shares are rough for bends, and for bonds in a ring or a bridge, so a name with a share under half is unsure too. “On” lists a group's bonded neighbours, and a dash says nothing of a bond's order. A force constant is the Cartesian one between the bond's two atoms, along the bond, and not a valence one.", "intensities": "An intensity is the usual double-harmonic one, per mole of cells, for only the named directions of the field. The normal one is from the slope of the whole cell's dipole, so it includes the slab's screening, and is that for a field in the vacuum. That slope is found from the forces in fields of ±0.1 V/Å. The in-plane one sums both directions, from PBEsol's Born charges by perturbation theory, with no dipole correction. These are rough on so few k-points, and what their sum misses zero by is taken off the slab's own heavy atoms. ", "anharmonicity": "“With anharmonicity” is an estimate for stretches of H, which takes each bond as a Morse oscillator whose exponent is from DFT's forces at ±0.06 Å, with one exponent for all of a carbon's H. It's rough for hydrogen-bonded groups."}, "known_errors": ["Against 31 measured bands of groups on semiconductors, r²SCAN+rVV10's wavenumbers (with anharmonicity for stretches of H, and otherwise harmonic) are a median 0.6% off, or 12 cm⁻¹, with 12 too high. 30 are within 6%, and the worst is 7% off. Of 23 differences of 20 cm⁻¹ or more between like bands, 23 have the right sign, and their median error is 30%. That passed our marks, which were a median of 2.5%, nine in ten within 6%, four signs in five, and differences to 50%.", "Intensities weren't checked on surfaces. In 21 measured bands of 8 small gases, r²SCAN+rVV10's are a median 18% off, and lie between 0.7 and 1.6 times the measured ones, which are themselves unsure by 10 to 20%.", "On 10 structures, letting one more shell of atoms move moved the bands above 1200 cm⁻¹ by a median of under 0.1% (at most 0.9%), and moved or split the lower ones by a median 0.7% (at most 7.4%). The former's intensities of over 10 km/mol changed by a median of under 1% (at most 87%).", "On 10 structures, a cutoff of 800 eV with finer grids (or on a metal a finer k-mesh and semicore shells) moved the bands above 1200 cm⁻¹ by a median 0.4% (at most 0.9%), and moved or split the lower ones by a median 0.2% (at most 2.1%). The former's intensities of over 10 km/mol changed by a median 3% (at most 25%).", "Wavenumbers are unscaled, and are for this one structure at rest, with its periodic images moving in phase. Overtones, Fermi resonances, line widths, temperature, other conformers and sites, and coupling to groups that are held are all left out."], "before_the_step": {"moving_atoms": "SiH", "modes_given": "3 of 6", "bands": [{"assignment": "Si–H stretch of SiH on three Si", "at": "Si10", "modes": 1, "harmonic_per_cm": {"r²SCAN+rVV10": 2156, "rev-vdW-DF2": 2081, "PBEsol": 2095}, "with_anharmonicity_per_cm": 2075, "harmonic_with_D_per_cm": 1551, "bond_Å": {"r²SCAN+rVV10": 1.493, "rev-vdW-DF2": 1.505, "PBEsol": 1.506}, "force_constant_eV_per_Å2": 16.1}, {"assignment": "bend of SiH on three Si", "at": "Si10", "modes": 2, "harmonic_per_cm": {"r²SCAN+rVV10": 621, "rev-vdW-DF2": 593, "PBEsol": 585}, "range_per_cm": [615, 623], "harmonic_with_D_per_cm": 460, "normal_intensity_km_per_mol": {"r²SCAN+rVV10": 0.2, "rev-vdW-DF2": 0.2, "PBEsol": 0.1}}], "agreement": "rev-vdW-DF2's wavenumbers lie a mean 4.0% below r²SCAN+rVV10's. PBEsol's wavenumbers lie a mean 4.3% below r²SCAN+rVV10's.", "positions_Å": "Si10 3.13 7.69 13.73; H154 3.67 7.69 15.12"}, "after_the_step": {"moving_atoms": "GeSi₂H₃O", "modes_given": "9 of 21", "bands": [{"assignment": "O–H stretch of OH on Si", "at": "O159", "modes": 1, "harmonic_per_cm": {"r²SCAN+rVV10": 3813, "rev-vdW-DF2": 3673, "PBEsol": 3711}, "with_anharmonicity_per_cm": 3624, "harmonic_with_D_per_cm": 2776, "normal_intensity_km_per_mol": {"r²SCAN+rVV10": 7.3, "rev-vdW-DF2": 5.6, "PBEsol": 6.8}, "in_plane_intensity_km_per_mol": {"PBEsol": 140}, "bond_Å": {"r²SCAN+rVV10": 0.961, "rev-vdW-DF2": 0.972, "PBEsol": 0.972}, "force_constant_eV_per_Å2": 50.2}, {"assignment": "Si–H stretch of SiH on three Si", "at": "Si10", "modes": 1, "harmonic_per_cm": {"r²SCAN+rVV10": 2137, "rev-vdW-DF2": 2060, "PBEsol": 2077}, "with_anharmonicity_per_cm": 2055, "harmonic_with_D_per_cm": 1537, "bond_Å": {"r²SCAN+rVV10": 1.496, "rev-vdW-DF2": 1.509, "PBEsol": 1.509}, "force_constant_eV_per_Å2": 15.8}, {"assignment": "Ge–H stretch of GeH on three Si", "at": "Ge12", "modes": 1, "harmonic_per_cm": {"r²SCAN+rVV10": 2079, "rev-vdW-DF2": 1988, "PBEsol": 2018}, "with_anharmonicity_per_cm": 1999, "harmonic_with_D_per_cm": 1480, "normal_intensity_km_per_mol": {"r²SCAN+rVV10": 25, "rev-vdW-DF2": 23, "PBEsol": 19}, "in_plane_intensity_km_per_mol": {"PBEsol": 39}, "bond_Å": {"r²SCAN+rVV10": 1.537, "rev-vdW-DF2": 1.552, "PBEsol": 1.545}, "force_constant_eV_per_Å2": 15.2}, {"assignment": "Si–O stretch of OH on Si", "at": "O159", "share_percent": 53, "mixed_with": "bend of OH on Si (24%); motion of the slab's own bonds (23%)", "modes": 1, "harmonic_per_cm": {"r²SCAN+rVV10": 884, "rev-vdW-DF2": 851, "PBEsol": 857}, "harmonic_with_D_per_cm": 838, "normal_intensity_km_per_mol": {"r²SCAN+rVV10": 0.4, "rev-vdW-DF2": 3.0, "PBEsol": 0.0}, "bond_Å": {"r²SCAN+rVV10": 1.659, "rev-vdW-DF2": 1.677, "PBEsol": 1.669}, "force_constant_eV_per_Å2": 24.4}, {"assignment": "bend of SiH on three Si", "at": "Si10", "modes": 2, "harmonic_per_cm": {"r²SCAN+rVV10": 623, "rev-vdW-DF2": 594, "PBEsol": 586}, "range_per_cm": [614, 626], "harmonic_with_D_per_cm": 461, "normal_intensity_km_per_mol": {"r²SCAN+rVV10": 0.1, "rev-vdW-DF2": 0.1, "PBEsol": 0.0}}, {"assignment": "bend of GeH on three Si", "at": "Ge12", "modes": 2, "harmonic_per_cm": {"r²SCAN+rVV10": 558, "rev-vdW-DF2": 536, "PBEsol": 536}, "range_per_cm": [548, 562], "harmonic_with_D_per_cm": 399, "normal_intensity_km_per_mol": {"r²SCAN+rVV10": 0.7, "rev-vdW-DF2": 0.6, "PBEsol": 0.5}}], "agreement": "rev-vdW-DF2's wavenumbers lie a mean 3.9% below r²SCAN+rVV10's, and it agrees on the order of 4 of 4 pairs of bands 20 to 200 cm⁻¹ apart. PBEsol's wavenumbers lie a mean 3.5% below r²SCAN+rVV10's, and it agrees on the order of 4 of 4 pairs of bands 20 to 200 cm⁻¹ apart.", "positions_Å": "Si10 3.13 7.69 13.72; Si11 8.38 7.69 13.76; Ge12 10.82 7.69 13.78; H154 3.67 7.69 15.11; O159 7.88 7.69 15.34; H160 11.37 7.69 15.21; H161 6.94 7.67 15.51"}, "difference_spectrum": {"about": "r²SCAN+rVV10's harmonic spectrum of the moving groups alone, after the step less before, for a field along the normal, with Gaussian lines 20 cm⁻¹ wide at half height. These are its largest peaks above 950 cm⁻¹ that come from the bands given, each as the km/mol of one line of the same height. A band that only shifts makes a loss beside a gain, though one of the two can be too low or too weak to be listed. Gases aren't included. Nor are any groups that were held, whose intensities can change by as much or more, as an adsorbate screens or turns them.", "peaks": [{"per_cm": 3813, "gain": 7.3, "mostly": "O–H stretch of OH on Si"}, {"per_cm": 2157, "mostly": "Si–H stretch of SiH on three Si"}, {"per_cm": 2136, "mostly": "Si–H stretch of SiH on three Si"}, {"per_cm": 2079, "gain": 25, "mostly": "Ge–H stretch of GeH on three Si"}], "held_groups": "By PBEsol's forces in fields of ±0.1 V/Å, and with each bond as a local mode, the held bonds' stretches' summed normal intensity goes from 168 to 170 km/mol for 13 Si–H."}, "run_times": ["r²SCAN+rVV10 relaxation in VASP, after a rough warm-up in PBEsol, 2 runs (158 to 161 atoms): 906 to 1,046 s each on 32 vCPUs (AMD EPYC, Intel Xeon).", "r²SCAN+rVV10 force constants and dipole derivatives by finite differences in VASP, after a rough warm-up in PBEsol, 3 runs (158 to 161 atoms): 3,710 to 10,001 s each on 32 vCPUs (AMD EPYC, Intel Xeon).", "r²SCAN+rVV10 forces in two fields along the normal in VASP, after a rough warm-up in PBEsol, 2 runs (158 to 161 atoms): 1,627 to 1,723 s each on 32 vCPUs (AMD EPYC).", "rev-vdW-DF2 relaxation in VASP, after a rough warm-up in PBEsol, 2 runs (158 to 161 atoms): 1,484 to 1,737 s each on 16 vCPUs (AMD EPYC, Intel Xeon).", "rev-vdW-DF2 force constants and dipole derivatives by finite differences in VASP, after a rough warm-up in PBEsol, 2 runs (158 to 161 atoms): 3,994 to 13,134 s each on 16 vCPUs (AMD EPYC).", "rev-vdW-DF2 forces in two fields along the normal in VASP, after a rough warm-up in PBEsol, 2 runs (158 to 161 atoms): 1,079 to 1,595 s each on 16 vCPUs (AMD EPYC, Intel Xeon).", "PBEsol relaxation in VASP, after a rough warm-up in PBEsol, 2 runs (158 to 161 atoms): 748 to 795 s each on 16 vCPUs (AMD EPYC).", "PBEsol force constants and dipole derivatives by finite differences in VASP, after a rough warm-up in PBEsol, 2 runs (158 to 161 atoms): 1,852 to 6,299 s each on 16 vCPUs (AMD EPYC, Intel Xeon).", "PBEsol Born charges by perturbation theory in VASP, after a rough warm-up in PBEsol, 2 runs (158 to 161 atoms): 2,796 to 3,473 s each on 16 vCPUs (AMD EPYC).", "PBEsol forces in two fields along the normal in VASP, after a rough warm-up in PBEsol, 2 runs (158 to 161 atoms): 784 to 982 s each on 16 vCPUs (AMD EPYC)."]}